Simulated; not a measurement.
{"step": "AlH(CH3)2Cl* → AlH(CH3)Cl* + CH3*", "face": "η₂-CuAl(001)", "about": "Part of a network of reactions for the thermal atomic layer deposition of CuAl on itself. The slab was cut from the crystal at rev-vdW-DF2's lattice (a = 12.064, b = 4.085, c = 6.914 Å), and is 11.3 Å thick, with its lowest 70% of atoms held and Al and Cu outermost. That cell is monoclinic, with β = 124.9°. In rev-vdW-DF2 it had the lowest surface energy of 43 endings of 6 low-index faces that aren't polar, each in its smallest cell, at chemical potentials midway between those of the film's equilibria with its two neighbouring solids. In rev-vdW-DF2's tests of this slab with Cl, CO and an adatom, a finer k-mesh than the energies' moved an energy of adsorption by up to 0.02 eV (1.6%), a wider cell (where the site was the same) by 0.01 eV (1.1%), and more held layers by 0.05 eV (3.6%), where the percentages are of those energies' mean size. The film is taken to be this form of the crystal, though it may grow in another, or be amorphous.", "method": "Plane-wave PAW DFT in our DFT code. rev-vdW-DF2 made the structures and vibrations, from starts that learned potentials proposed, and r²SCAN+rVV10, optB88-vdW and RPBE are single points on those structures. optB88-vdW is close kin to rev-vdW-DF2, so their agreement shows little, and RPBE has no dispersion, so it binds large fragments too weakly. A star marks what is adsorbed. Each fragment is alone in its cell on a clean face, where a film that grows is crowded and rough. Energies are electronic, with no zero-point energy unless they say so. The slab is Al60Cu55, with its lowest 80 atoms held, in a cell of 1.23 nm² by 30 Å, with a dipole correction. Its k-mesh is 2×2 shifted for structures and 3×3 shifted for energies, which are extrapolated from a Gaussian smearing of 0.2 eV. Each energy had a search for lower electronic states. rev-vdW-DF2's also tested for a magnet, and the other methods have spin only where it found one. Wavenumbers are with the slab held still, so by the reduced mass the stretch of a bond to one of its atoms is too low, by up to about half where that atom is much the lighter. Reactants and products are each at their lowest found, and apart, from runs that aren't among those timed here. Atoms count as bonded within 1.22 times the sum of their covalent radii plus 0.1 Å, and hollows of different stacking aren't told apart.", "search": "The learned potential PET-MAD began 18 scans and 40 guesses with the bonds half made, and refined the lowest, which it also tried at 24 other places. Another learned potential climbed from 32 copies of the lowest tops. DFT tried 2 of the lowest paths, and a lower one may exist. Moves between sites and conformers are taken to be faster than the step. One calculator jumped between all these structures, which is the likely cause of any warning on its trajectory's energy.", "known_errors": ["Against 15 barriers of small molecules on Ru, Rh, Ir and NiAl, derived from measurements (three are those of functionals that match molecular beams, one of them RPBE), the mean absolute error was 0.41 eV (46% of the mean size) in rev-vdW-DF2, 0.50 (55%) in r²SCAN+rVV10, 0.35 (39%) in optB88-vdW and 0.16 (18%) in RPBE. On average rev-vdW-DF2 put the 7 from the gas 0.56 eV (77%) too low, the 5 splittings on the surface 0.29 eV (31%) too low and the 3 recombinations 0.28 eV (22%) too high. In rev-vdW-DF2, 29 differences between them of over 0.2 eV (0.87 on average) were 58% off, and 86% had the right sign. So rev-vdW-DF2 missed our pass mark (0.2 eV and 25%, with differences under 50% off and 85% right in sign). RPBE met it. Trends between faces are barely tested. No measured case had a halogen, a precursor or a large ligand, or was on Mo or a silicide.", "In all 26 whole reactions that were checked against tabulated enthalpies (of metal halides, carbonyls and RuO₄), all four methods put the way from the gaseous precursor to the film too far uphill, by a mean 1.6 to 1.9 eV a molecule (47% to 57% of the mean size). Their spread doesn't show this error, and how it's shared among the steps is unknown.", "A random 162 steps were searched again on PET-MAD alone, about three times as hard and from another seed. In rev-vdW-DF2 its top was over 0.1 eV lower (about 14% of a typical barrier) in 24, and that much higher in 11. Only 10 of the lower ones were converged saddles that lead to the products, and those were at most 0.5 eV lower.", "As a test of the program alone, VASP made r²SCAN+rVV10 single points on the same structures for 1099 steps of smaller fragments without spin. Its barriers differed from our DFT code's by a mean 0.004 eV (0.6% of their mean size), and by at most 0.03."], "outcome": "The top is a saddle that was converged on DFT's forces, with a negative curvature along its mode. DFT relaxations from its two sides gave the structures before and after it. Those could stop at 0.05 eV/Å, so either may be a shelf and no true minimum.", "top_above_the_reactants_eV": {"rev-vdW-DF2": 0.21, "r²SCAN+rVV10": 0.12, "optB88-vdW": 0.29, "RPBE": 0.43, "range": "0.31 eV, 118% of their mean size (0.17 eV without RPBE)"}, "reaction_energy_eV": {"rev-vdW-DF2": -0.38, "r²SCAN+rVV10": -0.42, "optB88-vdW": -0.34, "RPBE": -0.28, "range": "0.14 eV, 39% of their mean size (0.08 eV without RPBE)", "signs": "agree"}, "rates": {"about": "By transition-state theory, at kT/h over the highest in free energy of the top and the two sides, with no tunnelling, diffusion or count of equivalent paths. Where two fragments meet, a constant is per site, and is to be multiplied by both coverages. The adsorbate's atoms vibrate harmonically on a rigid slab, with imaginary modes and those under 50 cm⁻¹ raised to that, which understates the entropy of what is loosely bound.", "°C": [200, 300, 400], "forward": {"rev-vdW-DF2_zero_point_change_to_the_top_eV": 0.0, "rev-vdW-DF2_prefactor_over_the_top_at_300_°C_per_s": "2.5e+11", "log10_rate_constant_per_s": {"rev-vdW-DF2": [9.3, 9.6, 9.9], "r²SCAN+rVV10": [10.2, 10.4, 10.5], "optB88-vdW": [8.4, 8.9, 9.3], "RPBE": [6.9, 7.7, 8.2], "range": [3.3, 2.7, 2.3], "range_without_RPBE": [1.8, 1.5, 1.2]}}, "backward": {"rev-vdW-DF2_zero_point_change_to_the_top_eV": 0.0, "rev-vdW-DF2_prefactor_over_the_top_at_300_°C_per_s": "6.2e+11", "log10_rate_constant_per_s": {"rev-vdW-DF2": [5.5, 6.6, 7.4], "r²SCAN+rVV10": [6.0, 7.0, 7.7], "optB88-vdW": [5.2, 6.3, 7.1], "RPBE": [4.3, 5.6, 6.5], "range": [1.7, 1.4, 1.2], "range_without_RPBE": [0.8, 0.7, 0.6]}}}, "in_rev-vdW-DF2": {"apart": {"AlH(CH3)2Cl*": "Cl to 1 Al; H to 1 Al", "AlH(CH3)Cl*": "Al to 2 Al and 1 Cu; Cl to 1 Al; H to 1 Al", "CH3*": "C to 1 Al"}, "along_the_path": {"before": {"eV_against_the_top_on_the_structures_mesh": -0.08, "parting_Al1–C6_Å": 2.14, "bonded": "Al to 3 Al and 2 Cu; C to 1 Al; Cl to 1 Al; H to 1 Al"}, "top": {"eV_against_the_top_on_the_structures_mesh": 0.0, "parting_Al1–C6_Å": 2.61, "bonded": "Al to 2 Al and 1 Cu; C to 1 Al; Cl to 1 Al; H to 1 Al"}, "after": {"eV_against_the_top_on_the_structures_mesh": -0.24, "parting_Al1–C6_Å": 3.86, "bonded": "Al to 2 Al and 1 Cu; C to 1 Al; Cl to 1 Al; H to 1 Al"}}, "at_the_top": {"bonds_to_the_slab_Å": {"Al1–Cu(s)": [2.51], "Al1–Al(s)": [2.71, 2.95], "C6–Al(s)": [2.06], "Cl10–Al(s)": [2.29], "H11–Al(s)": [1.69]}, "own_bonds_Å": {"Al1–C2": 1.97, "Al1–Cl10": 2.48, "Al1–H11": 1.83}, "bader_charge_e": -1.17, "bader_charges_e": {"Al1": 2.0, "C2": -0.68, "C6": -0.73, "Cl10": -0.88}, "work_function_eV": {"clean": 4.09, "with_it": 4.24}, "d_band_centre_of_the_bonded_atoms_when_clean_eV": -3.45, "largest_move_of_a_slab_atom_Å": 0.55, "wavenumbers_cm-1": "101i 72 80 88 95 123 155 185 198 211 239 270 416 600 609 620 639 654 688 1041 1173 1231 1352 1396 1398 1411 1508 2874 2927 2934 2991 3009 3019", "structure_Å": "Al1 0.00 0.00 2.00; C2 -0.69 -0.53 3.77; H3 -0.29 0.10 4.58; H4 -0.41 -1.57 3.98; H5 -1.79 -0.45 3.78; C6 1.29 2.25 2.31; H7 0.80 1.59 3.06; H8 0.79 3.22 2.49; H9 2.33 2.31 2.69; Cl10 2.34 -0.76 2.35; H11 -1.20 1.33 1.67; Cu(s) -0.58 -1.37 -0.01; Al(s) -1.69 0.94 0.10; Al(s) 1.93 -1.22 0.14; Al(s) 1.60 2.39 0.29"}}, "run_times": ["a search for a fragment's poses with the learned potential PET-MAD (126 atoms): 1,104 s on 16 vCPUs (Intel Xeon).", "a search for a step's saddles with the learned potential PET-MAD (126 atoms): 1,168 s on 16 vCPUs (Intel Xeon).", "rev-vdW-DF2 search for a saddle and its ends in our DFT code, with the learned potential PET-MAD choosing the steps (126 atoms): 1,359 s on 16 vCPUs (Intel Xeon).", "rev-vdW-DF2 relaxation of a slab in our DFT code (115 atoms): 109 s on 16 vCPUs (Intel Xeon).", "rev-vdW-DF2 single point on a slab in our DFT code, with a search for lower electronic states, 3 runs (115 to 126 atoms): 36 to 875 s each on 16 vCPUs (AMD EPYC, Intel Xeon).", "r²SCAN+rVV10 single point on a slab in our DFT code, with a search for lower electronic states, 2 runs (115 to 126 atoms): 228 to 277 s each on 16 vCPUs (AMD EPYC).", "optB88-vdW single point on a slab in our DFT code, with a search for lower electronic states, 2 runs (115 to 126 atoms): 85 to 135 s each on 16 vCPUs (AMD EPYC, Intel Xeon).", "RPBE single point on a slab in our DFT code, with a search for lower electronic states, 2 runs (115 to 126 atoms): 70 to 85 s each on 16 vCPUs (AMD EPYC).", "searches for saddles and their ends with a learned potential, and not DFT (126 atoms): 18 s on one shared H100.", "rev-vdW-DF2 force constants of an adsorbate by finite differences in our DFT code, 2 runs (126 atoms): 868 to 942 s each on 16 vCPUs (AMD EPYC)."]}